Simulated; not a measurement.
{"formula": "Li3FeV(PO4)2(OH)2", "space_group": "P1", "property": "electric field gradients and quadrupole couplings", "method": {"name": "r²SCAN+U (U = 2.5 eV on Fe and 1 eV on V)", "program": "dft", "known_error": "In our tests on 74 crystals, none a known magnet or with a U, 83 quadrupole couplings lay typically 10% from the measured ones, but small ones can be far off, and in four salts with nearly degenerate d orbitals Fe's Mössbauer splittings were mostly 1.6 to 3 times too large."}, "notes": ["The gradients are for atoms at rest. Vzz is the tensor's principal value of largest size. A coupling is the size of eQVzz/h, for the isotope's tabulated quadrupole moment Q (Stone, IAEA, INDC(NDS)-0833, 2021). A site's number counts its element's sites in the structure's order.", "The gradients are those of the magnetic state, whose order, uneven filling of the orbitals or slight distortion can give a site a gradient or an asymmetry that the structure's symmetry forbids. Where it makes a site's atoms differ, the largest is given. An NQR line leaves out the hyperfine field of that order, which would split it.", "Our tests had no ²H. Where water or a CH₃, NH₃ or NH₄ group turns, a measured coupling is an average, and can be far smaller.", "The remaining notes are on the crystal's structure and ground state.", "In our tests on oxides, the gap in r²SCAN with a U missed measured ones by 0.5 eV on average, and was about as often too wide as too narrow.", "r²SCAN+U can choose the wrong magnetic order, or give one to a crystal that really has none."], "caution": "Some of these results are doubtful; see the notes after them.", "values": {"sites": {"Li1": {"Vzz_1e21_V_per_m2": -0.121, "asymmetry": 0.14, "isotope": "7Li", "quadrupole_coupling_size_MHz": 0.117, "highest_NQR_line_MHz": 0.059}, "Li2": {"Vzz_1e21_V_per_m2": -0.075, "asymmetry": 0.99, "isotope": "7Li", "quadrupole_coupling_size_MHz": 0.072, "highest_NQR_line_MHz": 0.042}, "Li3": {"Vzz_1e21_V_per_m2": -0.131, "asymmetry": 0.75, "isotope": "7Li", "quadrupole_coupling_size_MHz": 0.127, "highest_NQR_line_MHz": 0.069}, "Fe": {"Vzz_1e21_V_per_m2": 19.1, "asymmetry": 0.19}, "V": {"Vzz_1e21_V_per_m2": -7.74, "asymmetry": 0.66, "Vzz_axis": "towards a neighbouring O", "isotope": "51V", "quadrupole_coupling_size_MHz": 9.73, "highest_NQR_line_MHz": 1.99}, "H1": {"Vzz_1e21_V_per_m2": 3.95, "asymmetry": 0.03, "isotope": "2H", "quadrupole_coupling_size_MHz": 0.273, "highest_NQR_line_MHz": 0.207}, "H2": {"Vzz_1e21_V_per_m2": 3.92, "asymmetry": 0.04, "isotope": "2H", "quadrupole_coupling_size_MHz": 0.271, "highest_NQR_line_MHz": 0.206}, "P1": {"Vzz_1e21_V_per_m2": -0.98, "asymmetry": 0.56}, "P2": {"Vzz_1e21_V_per_m2": -1.92, "asymmetry": 0.45}, "O1": {"Vzz_1e21_V_per_m2": 9.34, "asymmetry": 0.3, "isotope": "17O", "quadrupole_coupling_size_MHz": 5.78, "highest_NQR_line_MHz": 1.71}, "O2": {"Vzz_1e21_V_per_m2": 8.83, "asymmetry": 0.47, "isotope": "17O", "quadrupole_coupling_size_MHz": 5.46, "highest_NQR_line_MHz": 1.58}, "O3": {"Vzz_1e21_V_per_m2": 8.71, "asymmetry": 0.07, "isotope": "17O", "quadrupole_coupling_size_MHz": 5.39, "highest_NQR_line_MHz": 1.62}, "O4": {"Vzz_1e21_V_per_m2": 9.12, "asymmetry": 0.09, "isotope": "17O", "quadrupole_coupling_size_MHz": 5.64, "highest_NQR_line_MHz": 1.69}, "O5": {"Vzz_1e21_V_per_m2": 8.82, "asymmetry": 0.32, "isotope": "17O", "quadrupole_coupling_size_MHz": 5.46, "highest_NQR_line_MHz": 1.61}, "O6": {"Vzz_1e21_V_per_m2": 9.53, "asymmetry": 0.12, "isotope": "17O", "quadrupole_coupling_size_MHz": 5.9, "highest_NQR_line_MHz": 1.76}, "O7": {"Vzz_1e21_V_per_m2": 10.0, "asymmetry": 0.41, "isotope": "17O", "quadrupole_coupling_size_MHz": 6.2, "highest_NQR_line_MHz": 1.8}, "O8": {"Vzz_1e21_V_per_m2": 8.26, "asymmetry": 0.21, "isotope": "17O", "quadrupole_coupling_size_MHz": 5.11, "highest_NQR_line_MHz": 1.52}, "O9": {"Vzz_1e21_V_per_m2": 8.71, "asymmetry": 0.18, "isotope": "17O", "quadrupole_coupling_size_MHz": 5.39, "highest_NQR_line_MHz": 1.61}, "O10": {"Vzz_1e21_V_per_m2": 10.1, "asymmetry": 0.37, "isotope": "17O", "quadrupole_coupling_size_MHz": 6.26, "highest_NQR_line_MHz": 1.83}}}, "structure": {"cell": {"a": 5.183, "b": 5.38, "c": 7.464, "alpha": 106.89, "beta": 109.01, "gamma": 95.69}, "sites": [["Li", "1a", 0, 0, 0], ["Li", "1a", 0.2231, 0.2331, 0.8169], ["Li", "1a", 0.5335, 0.8109, 0.5297], ["Fe", "1a", 0.7374, 0.3953, 0.669], ["V", "1a", 0.7358, 0.3924, 0.1778], ["H", "1a", 0.0757, 0.4777, 0.0415], ["H", "1a", 0.3858, 0.3504, 0.3309], ["P", "1a", 0.059, 0.012, 0.431], ["P", "1a", 0.4143, 0.7538, 0.8963], ["O", "1a", -0.0029, 0.1571, 0.2746], ["O", "1a", 0.0519, 0.7204, 0.3248], ["O", "1a", 0.1283, 0.6225, 0.734], ["O", "1a", 0.3564, 0.1309, 0.5927], ["O", "1a", 0.4049, 0.0445, 0.0081], ["O", "1a", 0.4733, 0.5868, 0.0378], ["O", "1a", 0.5757, 0.4543, 0.3859], ["O", "1a", 0.6459, 0.7586, 0.8088], ["O", "1a", 0.8574, 0.0463, 0.544], ["O", "1a", 0.9115, 0.3343, 0.9642]], "relaxed_in": "r²SCAN+U (U = 2.5 eV on Fe and 1 eV on V)", "starting_structure": "a calculated one from the Alexandria database"}, "ground_state": {"method": "r²SCAN+U", "program": "dft", "energy_above_hull_meV_per_atom": 38, "magnetic_order": "antiferromagnetic"}, "notes_on_the_results": {"notes": ["By Löwdin's projections, V's d orbitals hold 3.18 electrons, and dxy + dx²−y² − (dxz + dyz)/2 − dz² is −0.65, with z along the axis of Vzz. These counts move charge from anions to cations, so they compare only between sites with like neighbours, and to about 0.03 electron. A positive imbalance makes Vzz more positive, but uneven p orbitals, which aren't counted, often outweigh it.", "Where the asymmetry is near 1, Vzz's sign and axis say little.", "The remaining notes are on the crystal's structure and ground state.", "The electrons with a U may settle in several states, and this is the lowest that a search found in this cell."]}, "run_times": {"this_property": ["r²SCAN+U single point with electric field gradients (38 atoms, 120 k-points, spin-polarised): 2.1 min on 16 vCPUs (AMD EPYC).", "r²SCAN+U single point (38 atoms, 120 k-points, spin-polarised): 4.3 min on 16 vCPUs (Intel Xeon).", "Together these used 1.7 vCPU-hours."]}}